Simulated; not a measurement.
{"compound": "Ga(C9H22N3Si)(Me)2", "formula": "C11H28GaN3Si", "g_per_mol": 300.2, "ligands_with_charges_guessed_from_their_bond_lengths": {"C9H22N3Si": "[CH2-][Si](C)(C)C1N(C)CN(C)CN1C, bound by 1 C and 1 N", "Me": "[CH3-], bound by 1 C"}, "crystal": "The start is a measured structure (at 100 K, Kamps et al., 2009, doi:10.1039/b911925f; COD 7002376). As it's used here, it's in P2_1/c and is made of molecules, with 4 C11H28GaN3Si in a primitive cell.", "method": "Plane-wave PAW DFT in VASP 6.6.1, at 520 eV, without spin–orbit coupling. rev-vdW-DF2 relaxed the crystal, with its cell and in its starting symmetry unless a mode at Γ proved clearly unstable, and the free molecule. r²SCAN-D4, r²SCAN+rVV10 and, in all but the dearest crystals, PBE0-D4 are single points on those structures. The compound is taken to stay this crystal and to evaporate whole: melting, other crystal forms, the loss of a ligand and decomposition weren't calculated, so a value doesn't show that it can be sublimed. Each molecule is in a cube that keeps it over 9 Å from its images, with a dipole correction. The crystal's k-mesh is 3×2×1 for its energies, in a primitive cell of 6.6×12.0×19.4 Å, and repeats over at least 10.5 Å for its relaxation. PBE0's exact exchange is cut off at 7 Å in both phases. No larger or smaller molecule was tried in the vapour. Its vibrations weren't calculated, so it has no vapour pressure, and the crystal's stability is untested.", "known_errors": ["In a check against measurements, rev-vdW-DF2 met our marks for enthalpies and temperatures, but missed our mark for changes between like compounds. They're mostly halides, carbonyls, cyclopentadienyls and β-diketonates, with no amide or alkoxide. Some vibrations, single points and gases' shapes were redone after its first scores.", "On 69 measured crystals the enthalpy's mean error was 13% in rev-vdW-DF2, 13% in r²SCAN-D4, 19% in r²SCAN+rVV10 and 11% in PBE0-D4, with biases of +8%, +3%, +17% and +3%. Part of that is the measurements', as two of one compound differ by 13% on average, in the 39 that have several. In rev-vdW-DF2 the change between 92 like pairs was off by 14 kJ/mol (81% of its mean size), with the right sign in 40 of the 53 changes of 10 kJ/mol or more.", "On 29, the kelvins at which a measured pressure is reached were off by 8%, 12%, 8% and 12%, in that order of methods, and the pressures by a mean 1.0, 1.6, 1.0 and 1.7 powers of ten. For the 16 metal-organics, hypothetical packings included, log10 of the calculated pressure over the measured one averaged +1.2, +1.9, +0.1 and +2.4, and 9 M(acac)3's entropies of sublimation were 12 to 20% too high, which r²SCAN+rVV10's high enthalpies offset.", "Hypothetical packings were off by 24% in 25 enthalpies and 15% in 6 temperatures, in rev-vdW-DF2. The worst temperature, ZrBr4's, was off by -44%.", "A second DFT program, our DFT code, repeated 44 early crystals' static energies on the same structures. It differed by a mean 1.5% in r²SCAN+rVV10, but was always lower in rev-vdW-DF2: by 4 to 7% for compounds with carbon, and by up to 18% for halides.", "In small crystals, 680 eV (six tested) or finer grids (five) moved the static energies by 0.6% at most. Another 3 Å on the least vacuum and the mesh's least repeat (eleven) moved them by up to 0.3%, or 2% in SbI3. A larger cell for the vibrations moved six crystals' entropies by up to 1.6%, and their lowest optical modes by up to 7%, but in 39 whose first cell had forces of over 0.04 eV/Å it moved the entropy by up to 6%, and in 17 of those a low mode by 10 to 58%. ", "For a random 30 early molecules of over 35 atoms, a longer search of the gas's shapes, from another seed, gained at most 0.6 kJ/mol (0.3% of the static energy). "], "spin": {"net_unpaired_electrons": "0", "about": "No other spin of the crystal's own molecule was calculated."}, "sublimation": [{"change": "Ga(C9H22N3Si)(Me)2, crystal → Ga(C9H22N3Si)(Me)2, gas", "static_energy_kJ_per_mol": {"rev-vdW-DF2": 111.4, "r²SCAN-D4": 104.7, "r²SCAN+rVV10": 116.6, "PBE0-D4": 100.0, "range": "16.6 kJ/mol, 15% of their mean size"}, "enthalpy_at_298_K_kJ_per_mol_guessed_as_2RT_less": {"rev-vdW-DF2": 106.5, "r²SCAN-D4": 99.8, "r²SCAN+rVV10": 111.6, "PBE0-D4": 95.1, "range": "16.5 kJ/mol, 16% of their mean size"}}], "parts_of_the_first_static_energy_kJ_per_mol": {"parting_the_rigid_molecules_in_rev-vdW-DF2": 113.3, "their_relaxing_in_the_gas_in_rev-vdW-DF2": -1.8, "the_D4_term_of_r²SCAN-D4": 65.2, "the_D4_term_of_PBE0-D4": 104.1}, "in_rev-vdW-DF2": {"mean_bonds_Å": {"measured": {"Ga–C": 1.988, "Ga–N": 2.149}, "relaxed_crystal": {"Ga–C": 2.001, "Ga–N": 2.183}, "gas": {"Ga–C": 2.001, "Ga–N": 2.195}}, "crystal": {"density_g_per_cm3": 1.286, "short_contacts_between_molecules_Å": {"H···H": 2.19, "C···H": 2.82, "N···H": 2.76, "Ga···C": 4.02}, "space_group": "P2_1/c", "hall_symbol": "-P 2ybc", "cell_Å_and_degrees": [6.644, 19.371, 13.674, 90.0, 118.252, 90.0], "fractional_sites": "Ga 0.1273 0.7461 0.2413; Si 0.3860 0.8839 0.3530; N 0.8038 0.9053 0.9840; N 0.0661 0.9620 0.1537; N 0.0715 0.8377 0.1385; C 0.5779 0.9076 0.8874; C 0.0920 0.0220 0.2234; C 0.8369 0.9630 0.0583; C 0.2458 0.8362 0.0997; C 0.8393 0.8406 0.0438; C 0.3347 0.9204 0.4667; C 0.6365 0.9278 0.3496; C 0.1047 0.8970 0.2147; C 0.8595 0.7408 0.2697; C 0.1418 0.6739 0.1413; C 0.4123 0.7879 0.3650; H 0.4380 0.9018 0.9101; H 0.5611 0.8657 0.8297; H 0.5558 0.9575 0.8449; H 0.0545 0.0690 0.1723; H 0.2685 0.0256 0.2910; H 0.9754 0.0201 0.2610; H 0.7042 0.9612 0.0881; H 0.8148 0.0114 0.0119; H 0.1980 0.7964 0.0351; H 0.4126 0.8225 0.1695; H 0.2579 0.8866 0.0656; H 0.7171 0.8345 0.0779; H 0.8148 0.7971 0.9874; H 0.1904 0.8936 0.4686; H 0.2972 0.9760 0.4583; H 0.4863 0.9115 0.5479; H 0.7929 0.9181 0.4287; H 0.6157 0.9842 0.3394; H 0.6661 0.9078 0.2821; H 0.9667 0.8898 0.2391; H 0.6974 0.7319 0.1932; H 0.8411 0.7872 0.3115; H 0.8853 0.6963 0.3251; H 0.1285 0.6218 0.1705; H 0.3010 0.6759 0.1351; H 0.9966 0.6798 0.0569; H 0.4325 0.7712 0.4464; H 0.5623 0.7696 0.3583"}, "gas": {"Ga(C9H22N3Si)(Me)2": {"search": "The learned potential OrbMol-v2 relaxed 16 shaken starts, with any groups turned, and no other isomer tried. DFT relaxed the shape that it has in the crystal's start, and the potential's lowest. They ended within 0.3 kJ/mol.", "ligand_atoms_at_bonding_distance": "Ga has 3 C and 1 N", "dipole_D": 3.45, "structure_Å": "Ga 0.997 1.172 1.215; Si 1.009 -1.829 0.277; N -2.428 0.830 -1.538; N -1.220 -1.251 -1.596; N -0.728 0.393 0.102; C -3.134 1.836 -2.316; C -0.743 -2.306 -2.477; C -1.875 -0.213 -2.389; C -1.687 -0.163 1.089; C -1.371 1.420 -0.733; C 2.421 -2.360 -0.854; C 0.094 -3.348 0.924; C -0.151 -0.669 -0.780; C 2.042 2.159 -0.167; C 0.123 2.233 2.654; C 1.626 -0.702 1.625; H -2.476 2.361 -3.045; H -3.565 2.588 -1.638; H -3.956 1.362 -2.873; H -0.324 -3.132 -1.889; H 0.040 -1.953 -3.189; H -1.586 -2.698 -3.065; H -1.139 0.231 -3.126; H -2.696 -0.670 -2.966; H -2.160 0.671 1.625; H -1.136 -0.773 1.818; H -2.455 -0.771 0.594; H -0.573 1.878 -1.362; H -1.800 2.200 -0.084; H 2.962 -1.478 -1.233; H 2.091 -2.952 -1.720; H 3.141 -2.969 -0.285; H 0.798 -3.968 1.503; H -0.325 -3.978 0.125; H -0.733 -3.074 1.596; H 0.561 -0.112 -1.444; H 1.522 3.064 -0.520; H 2.290 1.541 -1.045; H 2.996 2.487 0.278; H 0.891 2.786 3.218; H -0.424 1.603 3.371; H -0.576 2.981 2.246; H 2.728 -0.720 1.661; H 1.260 -1.010 2.618"}}}, "run_times": ["r²SCAN single point on a molecule, to choose its spin, in VASP (44 atoms): 50 s on 16 vCPUs (Intel Xeon).", "rev-vdW-DF2 relaxation of a crystal and its cell in VASP (176 atoms): 789 s on 16 vCPUs (AMD EPYC).", "single points on a crystal, up to r²SCAN+rVV10, in VASP (176 atoms): 1,059 s on 16 vCPUs (Intel Xeon).", "single points on a crystal, up to PBE0, in VASP (176 atoms): 5,057 s on 32 vCPUs (AMD EPYC).", "rev-vdW-DF2 single point on a molecule in its crystal's shape, in VASP (44 atoms): 105 s on 16 vCPUs (AMD EPYC).", "a search of a molecule's shapes, with the learned potential OrbMol-v2 (44 atoms): 68 s on 8 vCPUs (AMD EPYC).", "rev-vdW-DF2 relaxation of a molecule in VASP, 2 runs (44 atoms): 247 to 423 s each on 16 vCPUs (AMD EPYC).", "single points on a molecule, up to r²SCAN+rVV10, in VASP (44 atoms): 485 s on 16 vCPUs (AMD EPYC).", "single points on a molecule, up to PBE0, in VASP (44 atoms): 470 s on 16 vCPUs (AMD EPYC)."]}